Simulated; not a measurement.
{"formula": "CrF2", "space_group": "P2_1/c", "property": "band gap", "method": {"name": "HSE06, without phonons or spin–orbit coupling", "program": "dft", "known_error": "In our tests on 44 magnetic insulators of 3d metals, HSE06 missed the measured gap, mostly an edge of absorption, by 0.7 eV on average, and was usually too wide."}, "notes": ["The least direct gap is taken within one spin.", "Excitations within a partly filled d shell can absorb light far below this gap.", "The remaining notes are on the crystal's structure and ground state.", "r²SCAN+U can choose the wrong magnetic order, or give one to a crystal that really has none."], "caution": "The crystal's structure or ground state is in some doubt; see the notes after the results.", "structure": {"cell": {"a": 3.57, "b": 4.679, "c": 5.533, "beta": 122.04}, "sites": [["Cr", "2a", 0, 0, 0], ["F", "4e", 0.2473, 0.1969, 0.7949]], "relaxed_in": "r²SCAN+U (U = 1 eV on Cr)", "starting_structure": "a measured one from the Crystallography Open Database"}, "values": {"band_gap_eV": 3.73, "gap_type": "between opposite spins", "valence_top_at": "Γ", "conduction_bottom_at": "Γ", "least_direct_gap_eV": 3.91, "least_direct_gap_at": "Γ", "sizes_of_the_largest_moments_within_atomic_spheres_μB": {"Cr": 3.13}}, "measured": ["Measured: ordered moment 4 μB (distorted rutile, for Cr).", "Measured: ordered moment 3.96 μB (distorted rutile, for Cr)."], "ground_state": {"method": "r²SCAN+U", "program": "dft", "energy_above_hull_meV_per_atom": 14, "band_gap_eV": 1.97, "magnetic_order": "ferromagnetic"}, "notes_on_the_results": {"notes": ["The valence top is in the majority spin, and the conduction bottom in the other.", "The remaining notes are on the crystal's structure and ground state.", "The lowest calculated mixture of competing phases rests on the fitted energy of Cr, with which that metal's compounds are usually off by 0.1 eV for each of its atoms, and seldom by over 0.3. Alloys and other metal-rich compounds of Cr are left out in r²SCAN+U, and one of them might lower the mixture."]}, "run_times": {"this_property": ["HSE06 single point with band energies (6 atoms, 90 k-points, bands at 3 k-points, spin-polarised): 15 s on 16 vCPUs (AMD EPYC)."]}}